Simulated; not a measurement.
{"formula": "Ba2ThTcO6", "space_group": "Fm-3m", "property": "band gap", "method": {"name": "HSE06, without phonons or spin–orbit coupling", "program": "dft", "known_error": "In our one test on a magnet of a 4d or 5d metal HSE06's gap was about 2 eV wider than the measured one, and in 44 magnetic insulators of 3d metals it missed by 0.7 eV on average."}, "notes": ["Whether the gap is direct is judged in the zone of the magnetic cell, which is twice as large as the crystal's primitive cell and folds its bands.", "Excitations within a partly filled d shell can absorb light far below this gap.", "Spin–orbit coupling, which is left out, may change this gap.", "The remaining notes are on the crystal's structure and ground state.", "r²SCAN can choose the wrong magnetic order, or give one to a crystal that really has none."], "values": {"band_gap_eV": 2.66, "gap_type": "indirect", "least_direct_gap_eV": 2.99, "band_gap_with_spin_orbit_eV": null}, "structure": {"cell": {"a": 8.585}, "sites": [["Ba", "8c", 0.25, 0.25, 0.25], ["Th", "4a", 0, 0, 0], ["Tc", "4b", 0.5, 0.5, 0.5], ["O", "24e", 0.265, 0, 0]], "relaxed_in": "r²SCAN", "starting_structure": "a calculated one from the Alexandria database"}, "ground_state": {"method": "r²SCAN", "program": "dft", "energy_above_hull_meV_per_atom": 55, "band_gap_eV": 1.44, "band_gap_with_spin_orbit_eV": 1.44, "magnetic_order": "antiferromagnetic"}, "notes_on_the_results": {"notes": ["HSE06 with spin–orbit coupling isn't set up here for magnets. The change that the coupling makes in r²SCAN would leave a gap of 2.66 eV, but what it does to this partly filled shell there needn't hold in HSE06."]}, "run_times": {"this_property": ["HSE06 single point with band energies (20 atoms, 32 k-points, bands at 1 k-point, spin-polarised): 36 s on 16 vCPUs (Intel Xeon)."]}}